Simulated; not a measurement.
{"formula": "KO2", "space_group": "I4/mmm", "property": "relaxed structure and ground state", "method": {"name": "vdW-DF3-opt2", "program": "VASP 6.6.1", "in_general": "The crystal is relaxed with density functional theory in VASP, a plane-wave PAW code, using vdW-DF3-opt2, a nonlocal van der Waals functional, with spin. DFT starts from a learned potential's guess (PET-MAD or PET-OMat) where that lies near the starting structure, and from the starting structure too where the guess goes far. A few collinear magnetic orders are tried wherever a moment survives, and the relaxation keeps the starting symmetry unless such an order lowers it. All this is at 0 K, for perfectly ordered crystals, without zero-point energy, spin–orbit coupling or a Hubbard U. VASP gives the energies, forces and stresses, and our own optimiser moves the atoms and the cell, with the stress corrected for the finite cutoff.", "caveats": ["The ground state's runs didn't search the filling of the open d or f shell, so a state of lower energy, perhaps with a gap, may have been missed."]}, "values": {"volume_Å3_per_atom": 16.31, "density_g_per_cm3": 2.41, "formation_energy_eV_per_atom": -1.03, "band_gap_eV": 0.0, "magnetic_order": "ferromagnetic", "net_spin_moment_μB_per_formula_unit": 1.0, "largest_atomic_spin_moment_μB": 0.33}, "structure": {"cell": {"a": 3.845, "c": 6.621}, "sites": [["K", "2a", 0, 0, 0], ["O", "4e", 0, 0, 0.3983]], "relaxed_in": "vdW-DF3-opt2", "starting_structure": "a measured one from the Crystallography Open Database", "before_relaxation": {"space_group": "I4/mmm", "cell": {"a": 4.033, "c": 6.699}, "sites": [["K", "2a", 0, 0, 0], ["O", "4e", 0, 0, 0.4045]]}}, "measured": ["Measured at an unlisted temperature: a = 4.033 Å and c = 6.699 Å (Abrahams and Kalnajs, Acta Crystallographica 8, 503, 1955; COD 2310803). The relaxed volume is 10.2% smaller. In the measured cell, the relaxed fractional coordinates put every atom within 0.05 Å of its measured place."], "notes_on_the_results": {"notes": ["Relaxed KO₂: space group I4/mmm, 3 atoms in the primitive cell, 16.31 Å³ per atom, 2.41 g/cm³", "Neighbours: K has 10 O (2 at 2.64 and 8 at 2.80 Å). O has 1 O at 1.35 Å and 5 K (1 at 2.64 and 4 at 2.80 Å). The shortest K–K distance is 3.84 Å.", "Formation energy: −1.030 eV per atom, from bcc K (space group Im-3m) and O₂ molecules.", "Magnetism: ferromagnetic, with a net moment of 1.00 μB per formula unit (μ₀M = 0.238 T). The moments within atomic spheres, whose radii are about 0.4 of each atom's shortest bond and so grow with it, are O 0.33 μB.", "This is the lowest state found from six collinear starts. On the structure relaxed from parallel spins, rougher runs with fewer k-points give the states these energies in meV per O, by the share of O–O pairs that are opposed: parallel, 0; 1/4 at 3.35 Å and half at 3.84 Å, +13.4; half at 3.35 Å and half at 3.84 Å, +21; half at 3.35 Å and all at 3.84 Å, +41. With each relaxed and with the full k-points, the best other state of short period lies 15.4 meV per O higher. An order that turns over less often, as with two layers up and two down, or unevenly, as with one spin in four, lies closer to parallel spins, at +12.7 meV per O with the full k-points, but isn't counted as the best other state. The list leaves out further states, from +49 up.", "Band gap (vdW-DF3-opt2): none, so it is a metal. The density of states at the Fermi level, averaged over about 0.1 eV, is 0.73 per eV per atom. Its spin polarisation is 100%, in favour of the minority spin. It is a half-metal: the majority spin has a gap of 4.94 eV, with the Fermi level 0.65 eV above the gap's lower edge. But its O₂ or O₃ groups have unpaired electrons, which vdW-DF3-opt2 spreads into a band. The superoxides of K, Rb and Cs are really insulators (Kováčik et al., 2012, arXiv:1206.1423), and this crystal may well be one too."]}, "run_times": {"this_calculation": ["VASP, vdW-DF3-opt2 single point, 10 runs: from 10 s (3 atoms, 245 k-points, light settings) to 7.8 min (12 atoms, 576 k-points, spin-polarised) on 16 vCPUs, summing to 17 min.", "The learned potential PET-OMat, finite-difference Hessian to precondition DFT's relaxation, 4 runs: from 7 s (3 atoms) to 7 s (12 atoms) on 4 vCPUs (Intel Xeon), summing to 28 s.", "VASP, vdW-DF3-opt2 relaxation, 4 runs (spin-polarised): from 80 s (3 atoms, 432 k-points, 3 steps) to 9.9 min (6 atoms, 240 k-points, 6 steps) on 16 vCPUs, summing to 21 min.", "VASP, vdW-DF3-opt2 single point with band energies (3 atoms, 2,304 k-points, bands at 219 k-points, spin-polarised): 73 s on 16 vCPUs (AMD EPYC).", "Together these used 11 vCPU-hours."]}}